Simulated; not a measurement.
{"formula": "Lu2O2(O2)", "space_group": "C2/m", "property": "point defect", "of": {"defect": "interstitial H"}, "method": {"name": "r²SCAN supercell at one k-point, searched from several starting structures in PBEsol, corrected for its size, and set against HSE06's band edges", "program": "VASP 6.6.1, with our DFT code for the band edges and the permittivity, and pydefect 0.10.1 for the correction"}, "notes": ["Charges from +1 to −1 were calculated, in a supercell of 72 atoms whose images lie 9.5 Å apart. There, at one mean-value k-point, away from Γ, VASP relaxed 13 defect structures with PBEsol, and then, with r²SCAN, the best at each charge that the defect held. A relaxation stops, often at its first step in the second functional, once it is predicted to gain under 4 meV more in the first or 8 meV in the second, and that gain is counted. One that runs out of steps may have up to 50 meV left. The size correction (after Kumagai and Oba) uses a static permittivity of 10.1 to 11.4 by axis.", "Only its likeliest places were calculated, so a lower one may have been missed. Only the nearest neighbours are listed, so longer bonds may be left out. HSE06 often makes so wide a gap too narrow, by a few tenths of an eV or, in the widest, by over 2 eV, so levels may lie further from one edge or both than is given, and one just inside the true gap may be missed. The edges' error also passes into the formation energies of charged states, and of those with a shallow or localised carrier.", "The remaining notes are on the crystal's structure and ground state.", "The gap in r²SCAN is typically 20 to 30% too narrow, by our tests."], "values": {"host_band_gap_eV": 5.93, "stable_charges": [1, -1], "transition_levels": [{"charges": "+1/-1", "above_valence_band_eV": 2.28, "below_conduction_band_eV": 3.64}], "formation_energy_with_fermi_level_at_valence_band_top_eV": {"+1": -0.06, "0": 2.35, "-1": 4.51}, "formation_energy_with_fermi_level_in_mid_gap_eV": 1.55, "growth_for_these_energies": {"chemical_potentials_from_elements_at_0_K_eV": {"H": -1.71}, "in_equilibrium_with": ["the phases into which the crystal would decompose, in its place", "solid Lu₂O₃ from the Materials Project", "solid LuO(OH) from the Materials Project"]}}, "structure": {"cell": {"a": 6.762, "b": 3.577, "c": 6.035, "beta": 95.77}, "sites": [["Lu", "4i", 0.1795, 0, 0.2278], ["O", "4i", 0.1454, 0, 0.8535], ["O", "4i", 0.4042, 0, 0.5478]], "relaxed_in": "r²SCAN", "starting_structure": "a calculated one from the Alexandria database"}, "ground_state": {"method": "r²SCAN", "program": "our DFT code", "energy_above_hull_meV_per_atom": 25, "magnetic_order": "none"}, "notes_on_the_results": {"notes": ["Aligned by the mean electrostatic potential, HSE06's valence-band top lies 0.93 eV below r²SCAN's, and its conduction-band bottom 0.72 eV above r²SCAN's, whose gap is 4.28 eV with the supercell's settings. Unless it is said below, a deep level stays put while those edges move, so its depth changes by that edge's shift.", "The level (+1/−1) takes more than one electron at once (negative U), and there the charge 0 lies 0.12 eV higher.", "At a charge of +1, it has 1 O at 0.97 Å. At a charge of −1, it has 1 O at 0.99 Å.", "By these energies the crystal can't form from O₂ at 1000 K and 1 bar (−1.10 eV for O), so, of the growths that its competing phases allow, the one that needs the least of that gas is taken, whether or not it is the best. These energies put the crystal 20 meV per atom above its competing phases of other formulas, which is within the functional's error, so it is taken as level with them, which narrows the chemical potentials' range or fixes them. From H₂ gas at 1000 K and 1 bar, whatever else that would form, H⁺ costs −1.05 eV with the Fermi level at the valence-band top.", "At a charge of +1 the defect can capture an electron from the conduction-band bottom, which frees 3.53 eV. Its luminescence isn't settled, since with the atoms held the charge of 0 didn't stay on the defect, so these numbers are only for information. The atoms then move, by 3.3 amu^½ Å in mass-weighted distance, and give 2.76 eV to phonons, so the emission peaks at 0.77 eV. Of that relaxation, 0.21 eV is the correction for the cell's size, mostly for the ions' polarisation beyond it. The motion and its forces are only those within the cell. By the forces that set off that motion, the phonons' mean energy is 37 meV, and so the Huang–Rhys factor is 74. That makes the band 0.76 eV wide at half its height in the cold, and 0.96 eV at 300 K. The two states' parabolas cross 0.05 eV up, which is the classical barrier to capture without light. Any error in HSE06's gap passes into these energies. This capture is at the level (+1/0), 2.40 eV above the valence-band top and 3.53 eV below the conduction-band bottom. That isn't among the levels above, since the state at a charge of 0 misses being stable by 0.12 eV where it comes nearest. In that state, with one unpaired electron and 83% of the atoms' spin on two O, it has 1 O at 1.02 Å.", "In r²SCAN the lowest state at a charge of −1 came from the proton's own structure, and lies 1.71 eV below the best from the other starting structures. From +1 to that state the H stays bonded to O, and one O–O bond lengthens from 1.48 to 2.30 Å.", "H is bonded at −1 as it is at +1, so it isn't a hydride there, and the two electrons are on the host.", "Steam and hydrogen's other gaseous compounds are counted only as solids at 0 K, so in a crystal that hydrogen reduces easily the true formation energy is higher. With the Fermi level less than 0.06 eV above the valence-band top, or less than 1.42 eV below the conduction-band bottom, its energy is below zero, so it would form until it had pushed the Fermi level back."], "on_the_method": {"known_error": "This sort of defect wasn't checked systematically, but donors' levels deeper than 0.1 eV were 0.4 eV from measured ones on average, and anion vacancies' 0.6 eV; formation energies were 0.5 eV off for Schottky and Frenkel pairs, nearly all in halides, and a like calculation of neutral oxygen vacancies was 0.8 eV off."}}, "run_times": {"this_property": ["Our DFT code, r²SCAN single point (6 atoms, 128 k-points): 6 s on 4 vCPUs (AMD EPYC).", "Our DFT code, HSE06 single point with band energies (6 atoms, 81 k-points, bands at 8 k-points): 38 s on 16 vCPUs (Intel Xeon).", "Our DFT code, r²SCAN single point with band energies (6 atoms, 256 k-points, bands at 4 k-points): 7 s on 4 vCPUs (Intel Xeon Platinum 8488C).", "Our DFT code, r²SCAN DFPT Γ-point phonons, permittivity and Born charges with their ground state (6 atoms, 128 k-points, further k-points of its own for the field's response): 11 s on 16 vCPUs (AMD EPYC).", "pydefect, finite-size charge corrections, 15 runs: 2 to 3 s each on 4 vCPUs, summing to 37 s.", "Its runs, timed or not, include those on the perfect crystal, and any on an element, but not those behind its hull of competing phases."]}}